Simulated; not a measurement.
{"formula": "RbKAgCl3", "space_group": "P2_1/m", "property": "band gap", "method": {"name": "HSE06, without phonons or spin–orbit coupling, but for the values that name the coupling", "program": "dft"}, "values": {"band_gap_eV": 4.11, "gap_type": "direct", "valence_top_at": "Γ", "conduction_bottom_at": "Γ", "least_direct_gap_eV": 4.11, "band_gap_with_spin_orbit_eV": 4.07}, "structure": {"cell": {"a": 9.231, "b": 4.307, "c": 9.567, "beta": 102.41}, "sites": [["Rb", "2e", 0.1857, 0.25, 0.2131], ["K", "2e", 0.6541, 0.25, 0.1576], ["Ag", "2e", 0.0898, 0.25, 0.587], ["Cl", "2e", 0.0985, 0.25, 0.8529], ["Cl", "2e", 0.5738, 0.25, 0.832], ["Cl", "2e", 0.7913, 0.25, 0.4958]], "relaxed_in": "r²SCAN+rVV10", "starting_structure": "a calculated one from the Alexandria database"}, "ground_state": {"method": "r²SCAN+rVV10", "program": "dft", "energy_above_hull_meV_per_atom": 47, "band_gap_eV": 3.07, "magnetic_order": "none"}, "notes_on_the_results": {"notes": ["The gap with spin–orbit coupling is HSE06's, less the 0.04 eV that the coupling takes from the gap in r²SCAN on this structure."], "on_the_method": {"known_error": "In our tests on ten ionic halides to which it gave 4 to 6 eV, HSE06 was 1.1 to 2.6 eV narrower than the measured band gap."}}, "run_times": {"this_property": ["HSE06 single point with band energies (12 atoms, 18 k-points, bands at 6 k-points): 14 s on 16 vCPUs (Intel Xeon).", "r²SCAN single point, 2 runs (12 atoms): 9 s (24 k-points) and 23 s (100 k-points) on 4 vCPUs (Intel Xeon).", "r²SCAN single point with band energies (12 atoms, 24 k-points, bands at 84 k-points): 11 s on 16 vCPUs (Intel Xeon).", "r²SCAN single point with band energies (12 atoms, 24 k-points, bands at 5 k-points): 11 s on 4 vCPUs (Intel Xeon).", "r²SCAN+SOC single point with band energies (12 atoms, 24 k-points, with a search for the band edges over many further k-points): 9 s on 16 vCPUs (AMD EPYC).", "Together these used 12 vCPU-minutes.", "Of these, the runs added for a study of the band edges with spin–orbit coupling (methods run: r²SCAN, r²SCAN+SOC) used 8.2 vCPU-minutes.", "A calculation may also rest on runs that weren't added for it."]}}